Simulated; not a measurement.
{"property": "XPS core-level shifts at a defect", "host": "zinc-blende InP", "formula": "InP", "space_group": "F-43m", "defect": "Na on a site of In", "symbol": "Na_In(-2)", "charge": -2, "series": ["Core-level shifts of the host's atoms around a guest on a site of In in zinc-blende InP"], "method": "Every value is calculated by DFT, and not measured, in the plane-wave PAW program VASP 6.6.1. The cell has 216 sites, on a lattice from r²SCAN in our DFT code, with one mean-value k-point, a cutoff of 320 eV, a finer grid for the density than usual and the PAW files In, Na_pv and P_GW. The In that gets a hole has In_d instead, whose d shell is in the valence, both with the hole and without, but not in the relaxation or the table of atoms. The start is the lowest state of this charge in an earlier search of many sites, shapes and spins, in r²SCAN and HSE06. Its relaxation is in the meta-GGA r²SCAN, as a closed shell. That state's bonds, charges and core levels are used to choose at most three atoms, within 5.5 Å of the defect. On that structure, r²SCAN, the screened hybrid HSE06 and the GGA PBEsol give each one's binding energy as the difference of two total energies (ΔSCF), without and with a whole core hole. Its electron leaves the cell, the valence electrons relax, and the atoms and the other core electrons are held. The hole has no spin, and there is no spin–orbit coupling. Such an energy holds a constant of the PAW file, so only its shift is given, from a reference in the same supercell. Our own code aligns each cell with the perfect one by its far atoms' core levels, and takes out the potential of a charged defect's images, as Kumagai and Oba's point charges (Phys. Rev. B 89, 195205) in the crystal's calculated static permittivity. Bader charges are from critic2, with the smooth valence density summed in the whole density's basins, so they can differ from all-electron ones. The warm-ups start from neutral atoms' density, which in a charged cell draws a harmless warning from VASP's mixer (BRMIX).", "definitions": "A positive shift is to a higher binding energy. It's that between two peaks of one sample, with one Fermi level, in the limit of few defects. A defect that moves the Fermi level also moves all the peaks together, which isn't counted. A charged defect's own potential is counted, with no screening by free carriers or by a nearby defect of the other sign. The initial-state part is from the Kohn–Sham core level in the ground state, and the screening part is the rest, which is negative where the electrons screen the hole better than at the reference. The final state is the one that an SCF with a closed shell reached, and there are no satellites, widths or intensities. Few atoms lie beside a dilute defect, so a shift doesn't show that its peak could be seen. A small v is a vacancy.", "lab_check": "This method missed its lab check, whose mark was a mean miss of 25%. On 36 shifts of a host's atom with one or two known bonds changed, r²SCAN's mean miss was 0.63 eV, or 56% of the measured shifts' mean size (59% in HSE06 and 52% in PBEsol). Of the 34 that were measured at 0.3 eV or more, it gave 33 the right sign and 1 almost no shift, but it gave the smaller shift of Si–H in silicon the wrong sign. All are lines of O, C, Si, Ge or As, so no metal's line was checked, and none was measured at a lone defect in a bulk crystal. They are of the same bond at a surface, at an interface or in a film, where its strain, screening and charge differ. Our shift was too large in 13 of the 14 where our defect was charged (mostly O–H), and too small in 15 of the 22 where it was neutral. On 6 shifts between two forms of a guest, mostly in heavily doped or implanted samples, r²SCAN's mean miss was 2.55 eV (89%), with every sign right. Most of that miss is from two shifts in SiO₂ between forms of opposite charge, which it made about 2.5 times too large.", "known_error": "In our tests in r²SCAN, a cell about twice as large moved 35 shifts at 16 charged defects by a mean 0.02 eV (1.5% of their mean size) and at most 0.08, and 12 shifts at 6 neutral ones by a mean 0.04 eV (6%) and at most 0.15, at a deep defect in silicon. A cutoff of 600 eV with harder PAW files for the light elements moved 20 shifts by a mean 0.01 eV (0.7%). Like atoms' core levels in the perfect cells differ by up to 0.04 eV, and mostly by under 0.01, so a shift of under 0.1 eV means little. Searching 47 defects again, with three times the random moves, found a state that was over 0.1 eV lower at 5 of their 154 stable charges (3%), all in oxides.", "notes": ["Na's own line isn't given, as this defect is the reference for Na's other forms in this crystal.", "With one k-point, atoms that should be alike beside a deep defect in silicon can differ in their places and shifts, and the most shifted of them is the one given. This host's narrow gap probably gives it the same error.", "In our tests on a few gas molecules, the frozen core of this PAW file for P made P 2p shifts about 8% larger than all-electron ΔSCF's in PySCF."], "lines": [{"line": "P 2p", "atom": "P3", "which": "the P whose bonds the defect changes most, or one of several such, which is on or near a site of its own, 2.6 Å from the nearest part of the defect", "neighbours_in_r²SCAN": "3 In at 2.50 Å and 1 Na at 2.62 Å", "Bader_charge_in_r²SCAN_e": -0.92, "against": "the line of P in the perfect crystal", "shift_eV": {"r²SCAN": -1.17, "HSE06": -1.21, "PBEsol": -1.11}, "agreement_between_methods": "The three methods agree on the sign. They span 0.10 eV, or 9% of their mean size.", "parts_in_r²SCAN_eV": {"initial_state": -1.26, "screening": 0.09}, "alignment_and_images_included_in_r²SCAN_eV": -0.36, "reference_sites_in_r²SCAN": [{"neighbours": "4 In at 2.56 Å", "Bader_charge_e": -0.84}]}, {"line": "In 3d", "atom": "In10", "which": "of the In at and around the defect, the one with the largest initial-state shift, which is on or near a site of its own, 4.2 Å from the nearest part of the defect", "neighbours_in_r²SCAN": "4 P at 2.50 to 2.58 Å", "Bader_charge_in_r²SCAN_e": 0.83, "against": "the line of In in the perfect crystal", "shift_eV": {"r²SCAN": -0.58, "HSE06": -0.59, "PBEsol": -0.54}, "agreement_between_methods": "The three methods agree on the sign. They span 0.05 eV, or 9% of their mean size.", "parts_in_r²SCAN_eV": {"initial_state": -0.58, "screening": 0.0}, "alignment_and_images_included_in_r²SCAN_eV": -0.36, "reference_sites_in_r²SCAN": [{"neighbours": "4 P at 2.56 Å", "Bader_charge_e": 0.84}]}], "structure_in_r²SCAN": {"shape": "One Na lies on a 4-fold site of In, with 4 P at 2.61 to 2.62 Å.", "largest_force_eV_per_Å": 0.02, "triplet_above_the_closed_shell_at_this_structure_and_k_point_eV": 1.59, "nearest_and_most_shifted_atoms": {"columns": "atom, x, y and z (Å from the defect's middle), Bader charge (e), and initial-state shift (eV; In 3d and P 2p) from its own site in the perfect crystal, or for one of the defect's own atoms from its reference. The initial-state shifts of In are rough here, with the d shell frozen, which has moved them by up to 0.6 eV, or more than their size", "rows": ["Na1 0.000 0.000 0.000 +0.79 –", "P2 1.500 -1.498 -1.528 -0.92 -1.25", "P3 -1.529 -1.503 1.499 -0.92 -1.26", "P4 1.501 1.529 1.502 -0.92 -1.26", "P5 -1.511 1.513 -1.513 -0.92 -1.24", "In6 -0.065 -2.934 2.931 +0.83 -0.59", "In7 2.935 -2.932 -0.069 +0.83 -0.59", "In8 2.937 0.067 2.933 +0.83 -0.59", "In9 2.934 2.959 0.039 +0.83 -0.59", "In10 -2.960 -0.043 2.933 +0.83 -0.60", "In11 0.042 -2.932 -2.962 +0.83 -0.59", "In12 -2.959 -2.938 0.037 +0.83 -0.59", "In13 2.936 -0.041 -2.961 +0.83 -0.59", "In14 0.040 2.961 2.937 +0.83 -0.59", "In15 -2.953 2.954 -0.065 +0.83 -0.59", "In16 -0.065 2.953 -2.954 +0.83 -0.59"]}, "primitive_cell_Å": ["2.9534 -2.9534 0.0000", "-2.9534 0.0000 -2.9533", "2.9534 2.9534 0.0000"], "supercell_matrix": [[-3, -6, -3], [-3, 0, 3], [-3, 0, -3]], "nearest_image_Å": 17.7}, "run_times": ["r²SCAN relaxation in VASP, with core levels and a triplet's single point (216 atoms): 1,882 s on 16 vCPUs (Intel Xeon).", "r²SCAN relaxation of the perfect cell in VASP, with core levels (216 atoms): 807 s on 16 vCPUs (AMD EPYC).", "r²SCAN single point in VASP, and its Bader charges in critic2, 2 runs (216 atoms): 814 to 967 s each on 16 vCPUs (AMD EPYC).", "r²SCAN single points without a core hole and with each, in VASP, from a semilocal warm-up, 4 runs (216 atoms): 633 to 1,560 s each on 16 vCPUs (AMD EPYC).", "HSE06 single point without a core hole, in VASP, from a semilocal warm-up, 4 runs (216 atoms): 2,093 to 2,659 s each on 16 vCPUs (AMD EPYC, Intel Xeon).", "HSE06 single point with a core hole, in VASP, from a semilocal warm-up, 4 runs (216 atoms): 2,107 to 2,734 s each on 16 vCPUs (AMD EPYC, Intel Xeon).", "PBEsol single points without a core hole and with each, in VASP, from a semilocal warm-up, 4 runs (216 atoms): 268 to 740 s each on 16 vCPUs (Intel Xeon).", "PBEsol single point without a core hole, in VASP, from a semilocal warm-up (216 atoms): 192 s on 16 vCPUs (AMD EPYC)."]}